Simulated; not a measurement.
{"formula": "La3Cu2Sn2", "space_group": "Immm", "property": "surface energy and work function", "of": {"face": "(0 1 1)", "terminations": ["Cu, with Cu at 0.56 Å beneath it as cut", "La, with Sn at 0.80 Å beneath it as cut"]}, "method": {"name": "r²SCAN on a slab", "program": "dft", "known_error": "In our r²SCAN tests on four faces of Fe and Ni, work functions were 0.25 to 1.0 eV too low, and Fe's mean surface energy matched measurement; other magnets' are untested."}, "notes": ["The slab was started in the crystal's magnetic order, and no other was tried at the face.", "The surface stress is rough: in our test on one face of a metal, it went from 0.8 to 1.9 N/m with the mesh and the thickness.", "The cut breaks 13.7 La–Cu (3.18 to 3.40 Å), 9.1 La–Sn (3.29 Å), 4.6 Cu–Sn (2.68 Å) and 4.6 La–La (4.12 Å) bonds per nm², for the two new faces together.", "The slab's two sides differ, so its energy and stress are their means, and any pair of numbers is in the order of the terminations.", "The slab is bare and stoichiometric. A learned potential (PET-OMat) chose its cut and starting positions, from which r²SCAN relaxed it, with its middle held. A reconstruction may have been missed, and no other thickness was tried.", "The values leave out spin–orbit coupling."], "caution": "The crystal's structure or ground state is in some doubt; see the notes after the results.", "values": {"mean_surface_energy_J_per_m2": 1.11, "work_function_eV": [3.39, 2.66], "mean_tensile_surface_stress_averaged_over_directions_N_per_m": 0.6, "outer_atoms_move_out_from_slab_middle_A": [{"Cu": -0.41}, {"La": -0.32}]}, "structure": {"cell": {"a": 4.463, "b": 4.538, "c": 19.081}, "sites": [["La", "2a", 0, 0, 0], ["La", "4j", 0.5, 0, 0.3185], ["Cu", "4i", 0, 0, 0.4371], ["Sn", "4j", 0.5, 0, 0.1379]], "relaxed_in": "r²SCAN", "starting_structure": "a calculated one from the Alexandria database", "slab": {"atoms": 21, "thickness_A": 13.2, "surface_cell": {"a": 4.46, "b": 10.06, "gamma": 77.2}}}, "ground_state": {"method": "r²SCAN", "program": "dft", "energy_above_hull_meV_per_atom": 58, "magnetic_order": "ferromagnetic", "kind_of_order_is_decided_in_this_method": false}, "notes_on_the_results": {"notes": ["Another cut of this face gives 1.13 J/m², as the mean of its two sides.", "Another cut of this face gives 1.24 J/m².", "The remaining notes are on the crystal's structure and ground state.", "DFT often gives a metal weak moments that the real one lacks, so this one's may not be real."]}, "run_times": {"this_property": ["The learned potential PET-OMat, first guess at the structure, which DFT may not use (7 atoms): 12 s on 4 vCPUs (AMD EPYC).", "The learned potential PET-OMat, screening and relaxations of candidate slabs, 3 runs (at most 96 atoms): from 46 s (1 face) to 2.4 min (14 faces) on 16 vCPUs, summing to 4.0 min.", "r²SCAN relaxation in a fixed cell (14 atoms, 72 k-points, spin-polarised, cell with vacuum, 5 steps): 8.1 min on 4 vCPUs (AMD EPYC 7R43).", "r²SCAN single point (14 atoms, 156 k-points, spin-polarised, cell with vacuum): 12 min on 4 vCPUs (AMD EPYC 7R43).", "r²SCAN single point (7 atoms, 1,092 k-points, spin-polarised): 6 s on one H100 GPU.", "r²SCAN relaxation in a fixed cell, 5 runs (spin-polarised, cell with vacuum): from 3.4 min (21 atoms, 32 k-points, 6 steps) to 40 min (42 atoms, 20 k-points, 7 steps) on 16 vCPUs, summing to 78 min.", "r²SCAN single point, 10 runs (spin-polarised): from 79 s (7 atoms, 1,080 k-points) to 26 min (42 atoms, 42 k-points, cell with vacuum) on 16 vCPUs, summing to 76 min.", "Together these used 43 vCPU-hours and 6 s of an H100.", "These runs were for 6 cuts of its faces together."]}}